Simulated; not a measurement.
{"formula": "Pb2Pa2O7", "space_group": "Cmmm", "property": "spin–orbit splittings at the band edges", "method": {"name": "r²SCAN with spin–orbit coupling", "program": "dft", "known_error": "In our tests on 11 semiconductors with no atom heavier than tellurium, r²SCAN's split-off energies were typically 5% under the measured ones (in Carrier and Wei, arXiv:cond-mat/0403409), while its gaps are usually too narrow, and its spin splittings have had only one test against measurement (Sakano et al., arXiv:1205.3005)."}, "notes": ["The bands, and so the gap, were made self-consistent with spin–orbit coupling, with no atom moved.", "The crystal has an inversion, which with time reversal keeps every level twofold, so no band's spins are split.", "Coordinates of k are in the reciprocal axes of the conventional cell.", "The remaining notes are on the crystal's structure and ground state.", "Few compounds of Pa have been made, so a missing competing phase is likelier than usual.", "Where empty 5f levels set the gap, that in r²SCAN can be far narrower than a hybrid functional's, and we haven't tested it against measurement."], "structure": {"cell": {"a": 7.245, "b": 8.267, "c": 5.686}, "sites": [["Pb", "4g", 0.2512, 0, 0], ["Pa", "4j", 0, 0.232, 0.5], ["O", "2c", 0.5, 0, 0.5], ["O", "4k", 0, 0, 0.2648], ["O", "8m", 0.25, 0.25, 0.2734]], "relaxed_in": "r²SCAN", "starting_structure": "a calculated one from the Alexandria database"}, "values": {"r²SCAN_gap_without_the_coupling_eV": 2.37, "r²SCAN_gap_with_the_coupling_eV": 2.29, "valence_top_at": "near k = (0.67, 0, 0.5)", "conduction_bottom_at": "zone-boundary point k = (0, 1, 0)", "valence_spin_splitting_meV": 0, "valence_spin_splitting_coefficient_α_eV_Å": 0, "conduction_spin_splitting_meV": 0, "conduction_spin_splitting_coefficient_α_eV_Å": 0}, "ground_state": {"method": "r²SCAN", "program": "dft", "energy_above_hull_meV_per_atom": 25, "magnetic_order": "none"}, "notes_on_the_results": {"notes": ["Without the coupling, neither edge is a threefold level that lies clear of the other bands, so no split-off energy is given."]}, "run_times": {"this_property": ["r²SCAN+SOC single point with band energies (11 atoms, 60 k-points, with a search for the band edges over many further k-points): 12 s on 16 vCPUs (AMD EPYC)."]}}